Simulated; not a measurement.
{"formula": "CaHfO3", "space_group": "Pnma", "property": "phonon spectrum", "method": {"name": "harmonic phonons by finite displacements in r²SCAN", "program": "The DFT code for the forces and phonopy 4.13 for the interpolation, with our own scripts for the force constants and sums", "known_error": "In our tests of r²SCAN on insulators without moments, the highest optical frequency at Γ, without any longitudinal shift, was typically 1.3% from the measured one (91 crystals) and the entropy at 298 K 1.2% (62), with nine in ten within about 6 and 4%, but one soft polar mode was 30% too low."}, "notes": ["The force constants are from frozen waves at 8 distinct wavevectors, on a superlattice that is at least 11 Å across.", "The LO–TO splitting is from Born charges and ε∞ found by perturbation theory with r²SCAN.", "The sums over the modes are given whether or not the crystal survives to each temperature, and leave out anharmonicity and thermal expansion.", "An instability between the calculated wavevectors could be missed, as could a weak one to a uniform strain.", "The Debye temperature is that of a Debye spectrum with the same mean frequency, and can lie far from the usual one, which rests on the sound waves.", "The dispersion's lines are in the reciprocal axes of the conventional cell, and run from Γ up to the wave that doubles the primitive cell. A point with * is interpolated, which is least sure for the lowest branches, and can make a real mode imaginary. At ζ = 0 the longitudinal modes have their shift for that direction.", "Wavevectors q are in the reciprocal axes of the conventional cell.", "The values leave out spin–orbit coupling.", "The remaining notes are on the crystal's structure and ground state.", "The gap in r²SCAN is typically 20 to 30% too narrow, by our tests."], "values": {"has_imaginary_modes": false, "highest_frequency_cm-1": 794, "optical_frequencies_at_gamma_cm-1": [86, 88, 112, 113, 119, 130, 143, 165, 166, 167, 178, 181, 182, 185, 186, 189, 192, 199, 214, 216, 230, 240, 243, 245, 246, 253, 263, 266, 297, 298, 315, 316, 317, 331, 357, 360, 365, 366, 390, 400, 432, 439, 446, 468, 478, 485, 496, 516, 521, 523, 540, 580, 584, 590, 734, 773, 794], "frequencies_at_zone_boundary_cm-1": {"q = (0, 1/2, 0)": [66, 66, 70, 70, 106, 106, 124, 124, 141, 141, 157, 157, 164, 164, 175, 175, 192, 192, 195, 195, 214, 214, 224, 224, 253, 253, 256, 256, 268, 268, 285, 285, 288, 288, 336, 336, 344, 344, 348, 348, 415, 415, 425, 425, 455, 455, 461, 461, 508, 508, 529, 529, 549, 549, 587, 587, 721, 721, 783, 783], "q = (1/2, 0, 1/2)": [70, 70, 84, 84, 102, 102, 112, 112, 115, 115, 152, 152, 160, 160, 169, 169, 184, 184, 192, 192, 229, 229, 239, 239, 249, 249, 258, 258, 276, 276, 289, 289, 319, 319, 344, 344, 372, 372, 375, 375, 377, 377, 387, 387, 467, 467, 479, 479, 488, 488, 514, 514, 520, 520, 583, 583, 744, 744, 768, 768], "q = (1/2, 0, 0)": [86, 86, 91, 91, 104, 104, 120, 120, 136, 136, 150, 150, 164, 164, 169, 169, 179, 179, 204, 204, 221, 221, 235, 235, 245, 245, 271, 271, 278, 278, 290, 290, 310, 310, 335, 335, 339, 339, 369, 369, 395, 395, 416, 416, 445, 445, 475, 475, 508, 508, 552, 552, 562, 562, 564, 564, 746, 746, 765, 765], "q = (0, 0, 1/2)": [87, 87, 91, 91, 104, 104, 119, 119, 126, 126, 130, 130, 157, 157, 184, 184, 204, 204, 207, 207, 209, 209, 230, 230, 240, 240, 249, 249, 273, 273, 290, 290, 309, 309, 334, 334, 337, 337, 375, 375, 393, 393, 395, 395, 475, 475, 486, 486, 508, 508, 543, 543, 554, 554, 565, 565, 742, 742, 766, 766], "q = (1/2, 1/2, 0)": [92, 92, 92, 92, 112, 112, 112, 112, 125, 125, 125, 125, 186, 186, 186, 186, 198, 198, 198, 198, 225, 225, 225, 225, 256, 256, 256, 256, 273, 273, 273, 273, 318, 318, 318, 318, 373, 373, 373, 373, 399, 399, 399, 399, 461, 461, 461, 461, 546, 546, 546, 546, 558, 558, 558, 558, 754, 754, 754, 754], "q = (0, 1/2, 1/2)": [96, 96, 98, 98, 99, 99, 112, 112, 124, 124, 127, 127, 172, 172, 175, 175, 199, 199, 201, 201, 219, 219, 233, 233, 236, 236, 251, 251, 266, 266, 288, 288, 313, 313, 330, 330, 361, 361, 361, 361, 394, 394, 404, 404, 476, 476, 479, 479, 539, 539, 549, 549, 549, 549, 555, 555, 753, 753, 754, 754], "q = (1/2, 1/2, 1/2)": [98, 98, 98, 98, 110, 110, 110, 110, 122, 122, 122, 122, 164, 164, 164, 164, 188, 188, 188, 188, 227, 227, 227, 227, 266, 266, 266, 266, 293, 293, 293, 293, 322, 322, 322, 322, 370, 370, 370, 370, 384, 384, 384, 384, 472, 472, 472, 472, 508, 508, 508, 508, 559, 559, 559, 559, 755, 755, 755, 755]}, "dispersion_cm-1": {"(ζ, 0, 0)": {"ζ = 0": [0, 0, 0, 86, 88, 112, 117, 119, 130, 143, 165, 167, 172, 178, 181, 182, 185, 186, 189, 192, 199, 214, 216, 230, 240, 243, 245, 249, 263, 266, 297, 297, 315, 316, 317, 331, 357, 360, 365, 366, 377, 400, 416, 432, 439, 446, 474, 478, 485, 496, 521, 523, 540, 580, 584, 590, 719, 734, 773, 794], "ζ = 1/4*": [53, 54, 91, 99, 101, 110, 111, 119, 136, 138, 143, 152, 165, 166, 168, 175, 183, 195, 197, 198, 214, 218, 224, 228, 250, 253, 257, 264, 265, 270, 290, 299, 308, 320, 325, 338, 339, 344, 363, 378, 379, 397, 427, 427, 439, 441, 475, 477, 495, 514, 525, 529, 546, 576, 578, 584, 726, 740, 765, 788], "ζ = 1/2": [86, 86, 91, 91, 104, 104, 120, 120, 136, 136, 150, 150, 164, 164, 169, 169, 179, 179, 204, 204, 221, 221, 235, 235, 245, 245, 271, 271, 278, 278, 290, 290, 310, 310, 335, 335, 339, 339, 369, 369, 395, 395, 416, 416, 445, 445, 475, 475, 508, 508, 552, 552, 562, 562, 564, 564, 746, 746, 765, 765]}, "(0, ζ, 0)": {"ζ = 0": [0, 0, 0, 86, 96, 112, 113, 119, 143, 151, 165, 166, 167, 178, 182, 185, 186, 189, 192, 199, 214, 216, 227, 230, 240, 243, 246, 253, 260, 263, 266, 297, 298, 315, 316, 331, 357, 360, 365, 366, 390, 400, 430, 432, 439, 446, 468, 478, 485, 497, 516, 523, 540, 580, 584, 590, 706, 734, 773, 794], "ζ = 1/4*": [36, 39, 68, 83, 89, 108, 122, 125, 127, 156, 163, 164, 174, 174, 175, 178, 182, 188, 188, 198, 209, 221, 223, 237, 244, 251, 254, 257, 259, 262, 270, 289, 295, 305, 323, 332, 353, 354, 355, 357, 403, 405, 427, 438, 441, 447, 465, 473, 501, 505, 514, 527, 537, 572, 585, 589, 710, 730, 775, 791], "ζ = 1/2": [66, 66, 70, 70, 106, 106, 124, 124, 141, 141, 157, 157, 164, 164, 175, 175, 192, 192, 195, 195, 214, 214, 224, 224, 253, 253, 256, 256, 268, 268, 285, 285, 288, 288, 336, 336, 344, 344, 348, 348, 415, 415, 425, 425, 455, 455, 461, 461, 508, 508, 529, 529, 549, 549, 587, 587, 721, 721, 783, 783]}, "(0, 0, ζ)": {"ζ = 0": [0, 0, 0, 86, 88, 112, 113, 121, 130, 143, 165, 166, 167, 178, 181, 182, 185, 189, 192, 199, 214, 216, 220, 230, 240, 245, 246, 253, 262, 263, 279, 297, 298, 315, 316, 317, 346, 360, 365, 366, 390, 400, 432, 439, 446, 468, 468, 478, 485, 496, 516, 521, 523, 580, 584, 590, 713, 734, 773, 794], "ζ = 1/4*": [51, 54, 89, 93, 103, 107, 112, 115, 131, 133, 145, 145, 150, 166, 173, 186, 192, 196, 200, 213, 214, 216, 227, 237, 238, 251, 256, 257, 258, 267, 275, 281, 308, 322, 324, 337, 339, 349, 356, 360, 387, 396, 414, 428, 457, 478, 479, 482, 495, 506, 520, 527, 538, 573, 578, 580, 721, 741, 764, 787], "ζ = 1/2": [87, 87, 91, 91, 104, 104, 119, 119, 126, 126, 130, 130, 157, 157, 184, 184, 204, 204, 207, 207, 209, 209, 230, 230, 240, 240, 249, 249, 273, 273, 290, 290, 309, 309, 334, 334, 337, 337, 375, 375, 393, 393, 395, 395, 475, 475, 486, 486, 508, 508, 543, 543, 554, 554, 565, 565, 742, 742, 766, 766]}}, "density_of_states": {"bin_width_cm-1": 40, "percent_of_modes": [0, 2, 11, 8, 11, 8, 9, 7, 7, 7, 3, 6, 4, 7, 4, 0, 0, 0, 4, 3]}, "mean_frequency_cm-1": 323, "mean_frequency_by_element_cm-1": {"Ca": 210, "Hf": 164, "O": 413}, "debye_temperature_of_the_mean_frequency_K": 619, "widest_gap_cm-1": 116, "branch_groups": [{"branches": 56, "range_cm-1": [0, 590], "kinetic_energy_percent": {"O": 57, "Ca": 21, "Hf": 21}}, {"branches": 4, "range_cm-1": [706, 794], "kinetic_energy_percent": {"O": 97}}], "zero_point_energy_meV_per_atom": 60.0, "vibrational_free_energy_meV_per_atom": {"50 K": 60, "100 K": 58, "200 K": 48, "298 K": 30, "600 K": -62, "1000 K": -241}, "vibrational_entropy_J_per_K_mol_atoms": {"50 K": 1.2, "100 K": 5.2, "200 K": 13.9, "298 K": 21.2, "600 K": 36.5, "1000 K": 48.8}, "isochoric_heat_capacity_J_per_K_mol_atoms": {"50 K": 3.1, "100 K": 8.8, "200 K": 16.3, "298 K": 19.9, "600 K": 23.4, "1000 K": 24.4}, "isochoric_specific_heat_at_298_K_J_per_g_K": 0.374, "mean_on_site_force_constant_N_per_m": {"Ca": 121, "Hf": 380, "O": 189}, "rms_displacement_along_one_axis_at_298_K_Å": {"Ca": 0.084, "Hf": 0.055, "O": 0.082}, "rms_displacement_along_one_axis_at_0_K_Å": {"Ca": 0.049, "Hf": 0.027, "O": 0.057}, "rms_displacement_by_axis_at_298_K_Å": {"Ca": {"a": 0.079, "b": 0.09, "c": 0.081}, "Hf": {"a": 0.054, "b": 0.055, "c": 0.056}, "O": {"a": 0.081, "b": 0.085, "c": 0.08}}}, "measured": ["Measured: standard entropy 100.5 J/(mol K) (298 K)."], "structure": {"cell": {"a": 5.734, "b": 7.969, "c": 5.555}, "sites": [["Ca", "4c", 0.0503, 0.25, 0.4869], ["Hf", "4a", 0, 0, 0], ["O", "4c", 0.4616, 0.25, 0.604], ["O", "8d", 0.2013, 0.555, 0.6987]], "relaxed_in": "r²SCAN", "starting_structure": "a calculated one from the Materials Project"}, "ground_state": {"method": "r²SCAN", "program": "dft", "energy_above_hull_meV_per_atom": 0, "magnetic_order": "none"}, "notes_on_the_results": {"notes": ["The optical frequencies at Γ are without the shift of the longitudinal modes, which takes none above the highest.", "The zone's boundary is listed only where a wave doubles the cell. The softest mode there has 74% of its kinetic energy on Hf, 16% on O and 11% on Ca, and moves the atoms mostly along c."]}, "run_times": {"this_property": ["r²SCAN single point, 74 runs: from 11 s (20 atoms, 32 k-points) to 2.5 min (40 atoms, 16 k-points) on 4 vCPUs, summing to 50 min.", "r²SCAN single point, 7 runs (40 atoms, 16 k-points): 10 to 46 s each on 16 vCPUs, summing to 2.0 min.", "r²SCAN DFPT permittivity and Born charges with their ground state (20 atoms, 36 k-points, further k-points of its own for the field's response): 1.7 min on 4 vCPUs (Intel Xeon 6975P-C).", "phonopy, phonon spectrum and thermal properties from given force constants (20 atoms): 4 s on 4 vCPUs (AMD EPYC).", "phonopy, phonon density of states from given force constants (20 atoms): 3 s on 4 vCPUs (AMD EPYC).", "phonopy, phonon dispersion from given force constants (20 atoms): 2 s on 4 vCPUs (AMD EPYC).", "Together these used 4.0 vCPU-hours."]}}